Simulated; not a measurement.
{"material": "Ti₂AlC on ZnTe(001)", "family": "semiconductors under one contact", "design": {"semiconductor": "ZnTe", "face": "(001)", "contact": "Ti2AlC"}, "name": "Ti₂AlC on ZnTe(001)", "semiconductor": "ZnTe", "semiconductor_face": "(001)", "contact": "Ti2AlC", "contact_structure": "MAX phase", "contact_space_group": "P6_3/mmc", "spin": "none, so any magnetic order is left out", "terminating_element": null, "segregated_element": null, "method": "Periodic cells of alternating semiconductor and contact, each with two interfaces and its own orientation of the contact, which takes the strain. The learned potential PET-MAD chose each cell's endings and arrangement. Our DFT code then relaxed all but the semiconductor's middle in r²SCAN (PAW, 480 eV). A barrier joins r²SCAN's Fermi level to the bulk's HSE06 band edges through the electrostatic potential in that middle, with spin–orbit coupling in the valence edge. It and the interface energy are means of the cell's two interfaces. The interface energy is against the bulk semiconductor and the strained contact, whose strain energy is the learned potential's, at the chemical potentials given, which are in the middle of any range that is left free, and against the pure element for any added atoms. That with no reservoir has each cell at the potentials that favour it least, of those that the two crystals allow. A relaxation has settled once its forces are under 0.12 eV/Å and the next step promises under 0.03 eV, or once they are under 0.35 eV/Å and two steps have gained under 0.03 eV.", "check_against_measurements": {"summary": "The calculated electron barriers were compared with 84 published values, for cleanly laid metals and a few silicides on 16 semiconductors, and their difference between two semiconductors under one contact was 0.42 eV off (root mean square), or 0.38 eV without two partly finished cases. Diamond, SiC, GaN and ZnO were then set aside, as their barriers had been 0.6 to 1.2 eV off in separate checks of changing the contact, and on the other eleven it was 0.30 eV off, against 0.58 eV for predicting none, with barriers that were 0.16 eV too low on average, and nearly 0.4 eV on ZnS, ZnTe and CdTe. The difference between two contacts on one III–V crystal was worse than predicting none, and so was that between two nitrides or other such compounds on Si or Ge. On Ge, counting a later comparison, six of the seven contacts that were calculated under 0.35 eV measure 0.49 to 0.60. The ordered alloys, InAs, GaSb, AlSb, AlP, BP, BAs, BeTe, CdSe, the polar faces of CdS, compound contacts on any of these but Si and Ge, hole barriers, interface energies and the effect of changing the face are unchecked.", "properties": {"electron barrier": {"bar": "missed, with an error in a change of 0.42 eV, against a bar of 0.40 and 1.50 for predicting no change, once two partly finished cases are counted", "least_change_taken_as_resolved": "0.45 eV"}}, "failed": {"a barrier's change between two contacts on one III–V crystal": "an error in a change of 0.22 eV, against a bar of 0.40 and 0.17 for predicting no change", "a barrier's change between two nitrides or other such compounds on Si or Ge": "an error in a change of 0.36 eV, against a bar of 0.40 and 0.26 for predicting no change"}}, "notes": ["every interface is clean and at 0 K; the search lets the outer 3 to 4 Å of each crystal mix, which for a reactive metal can take up most or all of the contact, as that may be only 11 Å thick", "the search is short and can miss the lowest arrangement, and the barriers have no image lowering or band bending", "the k-mesh is shifted to leave out the zone's centre, so states at a band's very edge aren't sampled; a negative barrier means that the Fermi level lies in the band, and its size is rough", "VASP supplied the band edges' small steps from the k-mesh to the true extrema, and the spin–orbit shift"], "caution": "Some of these results are doubtful; see the notes after them.", "electron_barrier_eV": 0.88, "hole_barrier_eV": 1.08, "hse06_band_gap_eV": 1.96, "interface_energy_J_per_m2": -0.02, "interface_energy_with_no_reservoir_J_per_m2": 1.39, "values_are": "means over the cells", "cells_without_a_result": 0, "barrier_standard_error_eV": 0.28, "barrier_standard_error_is": "from the difference between a cell's two interfaces", "chemical_potentials_against_the_elements_eV": {"Zn": -0.57, "Te": -0.57, "Ti": -0.55, "Al": -1.1, "C": -1.1}, "cells": [{"contact_face": "(0001)", "contact_strains_percent": [0.1, -3.7], "area_angstrom2": 93.5, "formula": "C48Al36Te46Ti96Zn40", "electron_barrier_eV": 1.12, "hole_barrier_eV": 0.84, "interface_energy_J_per_m2": -0.05, "rough_electron_barriers_at_the_semiconductors_upper_and_lower_faces_from_the_field_in_its_middle_eV": [0.71, 1.53], "k_mesh": [4, 2, 1], "largest_force_eV_per_angstrom": 0.117, "relaxation_settled": true, "thickest_mixed_layer_angstrom": 0.0, "contact_atoms": 180, "contact_atoms_over_3.6_angstrom_from_the_semiconductors": 148, "structure_from_the_learned_potential": {"lattice_angstrom": [[4.324, 4.324, 0.0], [-12.971, 8.647, 0.0], [-1.068, 0.357, 51.747]], "species": ["Ti", "Ti", "Ti", "Ti", "Ti", "Ti", "Ti", "Ti", "Ti", "Ti", "Ti", "Ti", "C", "C", "C", "C", "C", "C", "C", "C", "C", "C", "C", "C", "Ti", "Ti", "Ti", "Ti", "Ti", "Ti", "Ti", "Ti", "Ti", "Ti", "Ti", "Ti", "Te", "Te", "Te", "Te", "Te", "Zn", "Zn", "Zn", "Zn", "Zn", "Te", "Te", "Te", "Te", "Te", "Zn", "Zn", "Zn", "Zn", "Zn", "Te", "Te", "Te", "Te", "Te", "Zn", "Zn", "Zn", "Zn", "Zn", "Te", "Te", "Te", "Te", "Te", "Zn", "Zn", "Zn", "Zn", "Zn", "Te", "Te", "Te", "Te", "Te", "Zn", "Zn", "Zn", "Zn", "Zn", "Te", "Te", "Te", "Te", "Te", "Zn", "Zn", "Zn", "Zn", "Zn", "Te", "Te", "Te", "Te", "Te", "Zn", "Zn", "Zn", "Zn", "Zn", "Te", "Te", "Te", "Te", "Te", "Zn", "Zn", "Zn", "Zn", "Te", "Te", "Zn", "Te", "Te", "Te", "Te", "Ti", "Ti", "Ti", "Ti", "Ti", "Ti", "Ti", "Ti", "Ti", "Ti", "Ti", "Ti", "C", "C", "C", "C", "C", "C", "C", "C", "C", "C", "C", "C", "Ti", "Ti", "Ti", "Ti", "Ti", "Ti", "Ti", "Ti", "Ti", "Ti", "Ti", "Ti", "Al", "Al", "Al", "Al", "Al", "Al", "Al", "Al", "Al", "Al", "Al", "Al", "Ti", "Ti", "Ti", "Ti", "Ti", "Ti", "Ti", "Ti", "Ti", "Ti", "Ti", "Ti", "C", "C", "C", "C", "C", "C", "C", "C", "C", "C", "C", "C", "Ti", "Ti", "Ti", "Ti", "Ti", "Ti", "Ti", "Ti", "Ti", "Ti", "Ti", "Ti", "Al", "Al", "Al", "Al", "Al", "Al", "Al", "Al", "Al", "Al", "Al", "Al", "Ti", "Ti", "Ti", "Ti", "Ti", "Ti", "Ti", "Ti", "Ti", "Ti", "Ti", "Ti", "C", "C", "C", "C", "C", "C", "C", "C", "C", "C", "C", "C", "Ti", "Ti", "Ti", "Ti", "Ti", "Ti", "Ti", "Ti", "Ti", "Ti", "Ti", "Ti", "Al", "Al", "Al", "Al", "Al", "Al", "Al", "Al", "Al", "Al", "Al", "Al"], "cartesian_positions_angstrom": [[-5.261, 3.716, -17.295], [-3.103, 5.892, -17.29], [-2.364, 2.987, -17.267], [-5.995, 6.597, -17.261], [-3.832, 8.759, -17.262], [-0.208, 5.148, -17.257], [-8.879, 7.313, -17.225], [2.653, 4.43, -17.225], [-11.751, 8.032, -17.216], [0.49, 2.28, -17.221], [-6.72, 9.466, -17.216], [-9.609, 10.181, -17.21], [-3.581, 4.227, -16.157], [-1.421, 6.373, -16.144], [-6.465, 4.897, -16.14], [-4.308, 7.085, -16.115], [-7.935, 10.669, -16.09], [1.447, 5.642, -16.073], [-5.039, 9.951, -16.064], [0.012, 0.609, -16.055], [-7.187, 7.787, -16.046], [-0.707, 3.487, -16.049], [2.148, 2.757, -16.035], [-10.077, 8.495, -16.015], [0.277, 6.909, -14.996], [-1.928, 4.709, -14.988], [-7.664, 6.082, -14.97], [-9.142, 11.908, -14.942], [-4.81, 5.391, -14.959], [-11.301, 9.739, -14.916], [-5.488, 8.269, -14.919], [-2.606, 7.562, -14.907], [-6.268, 11.132, -14.874], [-1.217, 1.807, -14.884], [-8.402, 8.977, -14.868], [0.948, 3.995, -14.844], [-0.586, 5.726, -12.768], [-8.747, 7.017, -12.709], [-8.267, 10.762, -12.694], [0.483, 2.102, -12.682], [-4.374, 6.973, -12.688], [-2.511, 3.245, -12.685], [-6.471, 4.962, -12.668], [2.595, 4.323, -12.571], [-2.465, 6.447, -10.729], [-6.398, 10.906, -10.647], [-2.318, 4.009, -10.02], [2.244, 4.508, -9.98], [-6.501, 4.528, -9.964], [-6.482, 8.498, -9.887], [-10.752, 8.958, -9.844], [0.044, 4.217, -8.598], [-12.933, 8.684, -8.429], [-8.622, 8.706, -8.346], [-4.404, 8.688, -8.362], [-4.369, 4.248, -8.361], [-0.008, 2.197, -6.873], [-8.638, 6.505, -6.843], [-8.638, 10.869, -6.84], [-0.04, 6.384, -6.92], [-4.303, 6.461, -6.891], [-6.486, 10.809, -5.35], [-2.162, 6.486, -5.35], [-6.486, 6.486, -5.35], [2.162, 2.162, -5.35], [-2.162, 2.162, -5.35], [-10.809, 8.647, -3.822], [-2.162, 8.647, -3.822], [-6.486, 8.647, -3.822], [2.162, 4.324, -3.822], [-2.162, 4.324, -3.822], [-4.324, 8.647, -2.293], [0.0, 4.324, -2.293], [-4.324, 4.324, -2.293], [-8.647, 8.647, -2.293], [4.324, 4.324, -2.293], [-8.647, 6.486, -0.764], [0.0, 6.486, -0.764], [-4.324, 6.486, -0.764], [-8.647, 10.809, -0.764], [0.0, 2.162, -0.764], [-2.162, 6.486, 0.764], [2.162, 2.162, 0.764], [-2.162, 2.162, 0.764], [-6.486, 6.486, 0.764], [-6.486, 10.809, 0.764], [-2.162, 8.647, 2.293], [2.162, 4.324, 2.293], [-2.162, 4.324, 2.293], [-6.486, 8.647, 2.293], [-10.809, 8.647, 2.293], [0.0, 4.324, 3.822], [-8.647, 8.647, 3.822], [4.324, 4.324, 3.822], [-4.324, 4.324, 3.822], [-4.324, 8.647, 3.822], [0.0, 6.486, 5.35], [-8.647, 10.809, 5.35], [0.0, 2.162, 5.35], [-4.324, 6.486, 5.35], [-8.647, 6.486, 5.35], [2.14, 2.209, 6.948], [-6.497, 6.427, 6.798], [-6.485, 10.944, 6.875], [-2.159, 2.008, 6.85], [-2.157, 6.495, 6.827], [-6.417, 8.64, 8.215], [-2.125, 4.291, 8.273], [2.362, 4.315, 8.482], [-6.458, 4.319, 8.451], [-10.877, 8.668, 8.645], [0.095, 4.318, 9.643], [-8.544, 8.948, 9.708], [-4.208, 4.151, 9.787], [-4.341, 8.372, 9.804], [-9.074, 11.065, 11.456], [0.21, 6.374, 11.432], [-11.315, 8.842, 11.471], [-4.002, 6.227, 11.494], [-0.376, 2.428, 11.512], [-7.396, 7.261, 11.663], [-5.619, 9.883, 11.67], [-2.248, 2.161, 13.689], [-7.267, 11.502, 13.729], [-0.077, 4.326, 13.702], [-9.454, 9.344, 13.756], [-5.887, 5.834, 13.748], [2.817, 3.571, 13.761], [-3.73, 7.982, 13.778], [0.663, 1.407, 13.792], [-2.99, 5.073, 13.786], [-0.828, 7.225, 13.801], [-6.613, 8.68, 13.916], [-8.75, 6.524, 13.927], [-1.755, 3.833, 14.847], [-1.043, 0.952, 14.87], [1.12, 3.117, 14.876], [-4.655, 4.587, 14.889], [-2.508, 6.737, 14.9], [0.39, 6.012, 14.902], [-8.973, 11.039, 14.941], [-5.373, 7.459, 14.944], [-11.12, 8.862, 14.956], [-7.534, 5.301, 14.958], [-8.266, 8.184, 15.046], [-6.104, 10.34, 15.054], [1.599, 4.801, 16.043], [-0.565, 2.636, 16.054], [-3.431, 3.362, 16.055], [-1.286, 5.508, 16.058], [-8.496, 12.727, 16.083], [-1.996, 8.406, 16.082], [-10.663, 10.565, 16.09], [-4.164, 6.239, 16.093], [-4.877, 9.115, 16.16], [-7.033, 6.955, 16.162], [-7.791, 9.864, 16.167], [-9.948, 7.696, 16.169], [-9.461, 9.374, 18.414], [-6.56, 8.636, 18.422], [-7.302, 11.534, 18.414], [-8.719, 6.472, 18.423], [-5.827, 5.74, 18.396], [-2.953, 5.026, 18.37], [-0.076, 4.311, 18.358], [-3.663, 7.903, 18.396], [-0.79, 7.19, 18.367], [-2.238, 2.15, 18.357], [0.632, 1.436, 18.377], [2.796, 3.6, 18.375], [-10.658, 10.563, 20.684], [-7.773, 9.84, 20.691], [-8.496, 12.725, 20.685], [-9.934, 7.678, 20.691], [-7.047, 6.954, 20.69], [-4.164, 6.233, 20.683], [-1.284, 5.514, 20.671], [-4.885, 9.116, 20.69], [-2.002, 8.394, 20.683], [-3.446, 3.352, 20.671], [-0.567, 2.634, 20.672], [1.595, 4.796, 20.672], [-11.142, 8.885, 21.848], [-8.256, 8.162, 21.852], [-8.98, 11.047, 21.848], [-6.094, 10.324, 21.852], [-7.532, 5.276, 21.85], [-4.649, 4.556, 21.842], [-1.77, 3.838, 21.834], [-5.37, 7.438, 21.85], [-2.488, 6.718, 21.841], [0.392, 6.0, 21.834], [-1.054, 0.959, 21.839], [1.108, 3.121, 21.839], [-9.464, 9.371, 23.014], [-6.578, 8.647, 23.016], [-7.302, 11.533, 23.014], [-8.74, 6.485, 23.016], [-5.854, 5.762, 23.013], [-2.973, 5.043, 23.007], [-0.095, 4.326, 23.004], [-3.692, 7.924, 23.013], [-0.811, 7.205, 23.007], [-2.257, 2.164, 23.004], [0.623, 1.446, 23.009], [2.784, 3.608, 23.009], [-10.677, 10.583, 25.302], [-7.794, 9.862, 25.304], [-8.515, 12.745, 25.302], [-9.956, 7.7, 25.304], [-7.07, 6.977, 25.303], [-4.185, 6.255, 25.301], [-1.304, 5.535, 25.299], [-4.908, 9.139, 25.303], [-2.023, 8.417, 25.301], [-3.465, 3.373, 25.299], [-0.586, 2.655, 25.3], [1.576, 4.817, 25.3], [-9.47, 9.372, 27.596], [-6.587, 8.652, 27.592], [-7.308, 11.534, 27.596], [-8.749, 6.49, 27.592], [-5.863, 5.767, 27.59], [-2.978, 5.045, 27.589], [-0.096, 4.324, 27.592], [-3.701, 7.929, 27.59], [-0.816, 7.207, 27.59], [-2.258, 2.162, 27.592], [0.621, 1.443, 27.596], [2.783, 3.605, 27.596], [-11.145, 8.885, 28.761], [-8.263, 8.166, 28.756], [-8.983, 11.047, 28.761], [-6.102, 10.328, 28.756], [-7.54, 5.282, 28.752], [-4.655, 4.56, 28.751], [-1.772, 3.838, 28.753], [-5.378, 7.444, 28.752], [-2.493, 6.722, 28.751], [0.39, 6.0, 28.754], [-1.054, 0.956, 28.759], [1.108, 3.118, 28.759], [-10.661, 10.56, 29.93], [-7.779, 9.841, 29.926], [-8.499, 12.722, 29.931], [-9.941, 7.679, 29.926], [-7.057, 6.959, 29.919], [-4.171, 6.237, 29.916], [-1.287, 5.514, 29.919], [-4.896, 9.121, 29.919], [-2.009, 8.399, 29.917], [-3.448, 3.353, 29.92], [-0.569, 2.633, 29.925], [1.593, 4.794, 29.926], [-9.461, 9.35, 32.232], [-6.58, 8.638, 32.213], [-7.295, 11.513, 32.232], [-8.74, 6.478, 32.212], [-5.85, 5.759, 32.195], [-2.955, 5.026, 32.202], [-0.076, 4.301, 32.221], [-3.69, 7.919, 32.194], [-0.791, 7.183, 32.2], [-2.236, 2.138, 32.219], [0.634, 1.424, 32.232], [2.795, 3.583, 32.233]]}, "structure_relaxed_in_r2scan": {"lattice_angstrom": [[4.324, 4.324, 0.0], [-12.971, 8.647, 0.0], [-1.074, 0.368, 51.74]], "species": ["Ti", "Ti", "Ti", "Ti", "Ti", "Ti", "Ti", "Ti", "Ti", "Ti", "Ti", "Ti", "C", "C", "C", "C", "C", "C", "C", "C", "C", "C", "C", "C", "Ti", "Ti", "Ti", "Ti", "Ti", "Ti", "Ti", "Ti", "Ti", "Ti", "Ti", "Ti", "Te", "Te", "Te", "Te", "Te", "Zn", "Zn", "Zn", "Zn", "Zn", "Te", "Te", "Te", "Te", "Te", "Zn", "Zn", "Zn", "Zn", "Zn", "Te", "Te", "Te", "Te", "Te", "Zn", "Zn", "Zn", "Zn", "Zn", "Te", "Te", "Te", "Te", "Te", "Zn", "Zn", "Zn", "Zn", "Zn", "Te", "Te", "Te", "Te", "Te", "Zn", "Zn", "Zn", "Zn", "Zn", "Te", "Te", "Te", "Te", "Te", "Zn", "Zn", "Zn", "Zn", "Zn", "Te", "Te", "Te", "Te", "Te", "Zn", "Zn", "Zn", "Zn", "Zn", "Te", "Te", "Te", "Te", "Te", "Zn", "Zn", "Zn", "Zn", "Te", "Te", "Zn", "Te", "Te", "Te", "Te", "Ti", "Ti", "Ti", "Ti", "Ti", "Ti", "Ti", "Ti", "Ti", "Ti", "Ti", "Ti", "C", "C", "C", "C", "C", "C", "C", "C", "C", "C", "C", "C", "Ti", "Ti", "Ti", "Ti", "Ti", "Ti", "Ti", "Ti", "Ti", "Ti", "Ti", "Ti", "Al", "Al", "Al", "Al", "Al", "Al", "Al", "Al", "Al", "Al", "Al", "Al", "Ti", "Ti", "Ti", "Ti", "Ti", "Ti", "Ti", "Ti", "Ti", "Ti", "Ti", "Ti", "C", "C", "C", "C", "C", "C", "C", "C", "C", "C", "C", "C", "Ti", "Ti", "Ti", "Ti", "Ti", "Ti", "Ti", "Ti", "Ti", "Ti", "Ti", "Ti", "Al", "Al", "Al", "Al", "Al", "Al", "Al", "Al", "Al", "Al", "Al", "Al", "Ti", "Ti", "Ti", "Ti", "Ti", "Ti", "Ti", "Ti", "Ti", "Ti", "Ti", "Ti", "C", "C", "C", "C", "C", "C", "C", "C", "C", "C", "C", "C", "Ti", "Ti", "Ti", "Ti", "Ti", "Ti", "Ti", "Ti", "Ti", "Ti", "Ti", "Ti", "Al", "Al", "Al", "Al", "Al", "Al", "Al", "Al", "Al", "Al", "Al", "Al"], "cartesian_positions_angstrom": [[-5.254, 3.718, -17.296], [-3.097, 5.897, -17.286], [-2.357, 2.984, -17.279], [-5.982, 6.598, -17.265], [-3.821, 8.756, -17.264], [-0.199, 5.151, -17.264], [-8.864, 7.307, -17.224], [2.666, 4.432, -17.241], [-11.742, 8.034, -17.233], [0.507, 2.279, -17.242], [-6.706, 9.466, -17.226], [-9.591, 10.188, -17.228], [-3.573, 4.223, -16.158], [-1.41, 6.372, -16.141], [-6.448, 4.897, -16.13], [-4.298, 7.08, -16.102], [-7.923, 10.679, -16.091], [1.459, 5.642, -16.081], [-5.02, 9.95, -16.061], [0.025, 0.613, -16.066], [-7.174, 7.783, -16.046], [-0.697, 3.483, -16.073], [2.17, 2.755, -16.047], [-10.065, 8.498, -16.038], [0.291, 6.894, -15.014], [-1.911, 4.692, -15.016], [-7.634, 6.078, -14.957], [-9.129, 11.921, -14.95], [-4.781, 5.378, -14.959], [-11.276, 9.735, -14.929], [-5.482, 8.267, -14.925], [-2.591, 7.559, -14.925], [-6.244, 11.141, -14.904], [-1.199, 1.812, -14.909], [-8.396, 8.971, -14.9], [0.964, 3.975, -14.887], [-0.592, 5.709, -12.797], [-8.771, 7.06, -12.745], [-8.17, 10.733, -12.757], [0.481, 2.084, -12.715], [-4.374, 7.007, -12.712], [-2.671, 3.416, -12.732], [-6.407, 4.894, -12.682], [2.54, 4.352, -12.626], [-2.45, 6.44, -10.719], [-6.413, 10.89, -10.582], [-2.336, 3.995, -10.036], [2.252, 4.475, -10.01], [-6.511, 4.524, -9.962], [-6.498, 8.475, -9.864], [-10.747, 8.955, -9.839], [0.056, 4.216, -8.608], [-12.931, 8.679, -8.431], [-8.634, 8.698, -8.323], [-4.42, 8.674, -8.347], [-4.379, 4.241, -8.363], [-0.011, 2.191, -6.874], [-8.64, 6.494, -6.83], [-8.64, 10.869, -6.831], [-0.039, 6.379, -6.918], [-4.302, 6.452, -6.881], [-6.486, 10.809, -5.35], [-2.162, 6.486, -5.35], [-6.486, 6.486, -5.35], [2.162, 2.162, -5.35], [-2.162, 2.162, -5.35], [-10.809, 8.647, -3.822], [-2.162, 8.647, -3.822], [-6.486, 8.647, -3.822], [2.162, 4.324, -3.822], [-2.162, 4.324, -3.822], [-4.324, 8.647, -2.293], [0.0, 4.324, -2.293], [-4.324, 4.324, -2.293], [-8.647, 8.647, -2.293], [4.324, 4.324, -2.293], [-8.647, 6.486, -0.764], [0.0, 6.486, -0.764], [-4.324, 6.486, -0.764], [-8.647, 10.809, -0.764], [0.0, 2.162, -0.764], [-2.162, 6.486, 0.764], [2.162, 2.162, 0.764], [-2.162, 2.162, 0.764], [-6.486, 6.486, 0.764], [-6.486, 10.809, 0.764], [-2.162, 8.647, 2.293], [2.162, 4.324, 2.293], [-2.162, 4.324, 2.293], [-6.486, 8.647, 2.293], [-10.809, 8.647, 2.293], [0.0, 4.324, 3.822], [-8.647, 8.647, 3.822], [4.324, 4.324, 3.822], [-4.324, 4.324, 3.822], [-4.324, 8.647, 3.822], [0.0, 6.486, 5.35], [-8.647, 10.809, 5.35], [0.0, 2.162, 5.35], [-4.324, 6.486, 5.35], [-8.647, 6.486, 5.35], [2.142, 2.214, 6.947], [-6.497, 6.447, 6.828], [-6.482, 10.926, 6.891], [-2.164, 2.022, 6.852], [-2.16, 6.491, 6.853], [-6.413, 8.645, 8.283], [-2.152, 4.286, 8.303], [2.35, 4.322, 8.466], [-6.479, 4.326, 8.47], [-10.884, 8.659, 8.64], [0.087, 4.312, 9.664], [-8.56, 8.896, 9.769], [-4.252, 4.143, 9.861], [-4.336, 8.448, 9.94], [-9.228, 11.034, 11.46], [0.282, 6.336, 11.468], [-11.429, 8.812, 11.453], [-3.821, 6.252, 11.489], [-0.399, 2.439, 11.524], [-7.165, 6.958, 11.654], [-5.841, 10.148, 11.652], [-2.241, 2.16, 13.709], [-7.3, 11.517, 13.722], [-0.065, 4.331, 13.701], [-9.478, 9.356, 13.77], [-5.83, 5.783, 13.744], [2.799, 3.605, 13.746], [-3.664, 7.978, 13.781], [0.665, 1.406, 13.761], [-2.982, 5.064, 13.795], [-0.83, 7.246, 13.791], [-6.602, 8.654, 13.818], [-8.728, 6.498, 13.858], [-1.747, 3.84, 14.85], [-1.037, 0.959, 14.87], [1.12, 3.123, 14.869], [-4.629, 4.575, 14.914], [-2.491, 6.742, 14.908], [0.388, 6.021, 14.89], [-8.99, 11.046, 14.917], [-5.356, 7.458, 14.899], [-11.129, 8.868, 14.938], [-7.518, 5.298, 14.946], [-8.265, 8.181, 14.969], [-6.11, 10.34, 14.983], [1.605, 4.805, 16.048], [-0.556, 2.638, 16.041], [-3.422, 3.358, 16.069], [-1.275, 5.516, 16.062], [-8.498, 12.726, 16.083], [-1.987, 8.414, 16.107], [-10.662, 10.572, 16.089], [-4.162, 6.254, 16.096], [-4.884, 9.126, 16.117], [-7.03, 6.968, 16.109], [-7.786, 9.86, 16.11], [-9.944, 7.691, 16.12], [-9.435, 9.357, 18.39], [-6.545, 8.629, 18.388], [-7.275, 11.51, 18.387], [-8.7, 6.463, 18.39], [-5.814, 5.743, 18.381], [-2.932, 5.021, 18.367], [-0.054, 4.298, 18.354], [-3.651, 7.9, 18.383], [-0.765, 7.176, 18.368], [-2.214, 2.133, 18.356], [0.656, 1.415, 18.371], [2.819, 3.583, 18.371], [-10.654, 10.569, 20.672], [-7.772, 9.848, 20.675], [-8.492, 12.728, 20.67], [-9.934, 7.685, 20.673], [-7.047, 6.964, 20.675], [-4.166, 6.244, 20.669], [-1.282, 5.523, 20.665], [-4.887, 9.126, 20.675], [-2.003, 8.406, 20.666], [-3.445, 3.361, 20.666], [-0.563, 2.641, 20.666], [1.598, 4.801, 20.664], [-11.139, 8.89, 21.835], [-8.256, 8.169, 21.834], [-8.978, 11.052, 21.836], [-6.094, 10.331, 21.836], [-7.533, 5.286, 21.834], [-4.65, 4.565, 21.829], [-1.769, 3.846, 21.827], [-5.371, 7.448, 21.835], [-2.488, 6.728, 21.829], [0.393, 6.007, 21.827], [-1.05, 0.963, 21.828], [1.112, 3.126, 21.829], [-9.463, 9.375, 22.995], [-6.579, 8.654, 22.995], [-7.301, 11.537, 22.995], [-8.741, 6.492, 22.995], [-5.857, 5.77, 22.992], [-2.975, 5.051, 22.989], [-0.094, 4.331, 22.988], [-3.694, 7.932, 22.993], [-0.813, 7.212, 22.989], [-2.255, 2.168, 22.988], [0.625, 1.448, 22.992], [2.788, 3.611, 22.992], [-10.692, 10.599, 25.29], [-7.81, 9.878, 25.291], [-8.53, 12.761, 25.29], [-9.971, 7.717, 25.291], [-7.088, 6.996, 25.289], [-4.204, 6.274, 25.287], [-1.321, 5.554, 25.286], [-4.926, 9.157, 25.289], [-2.041, 8.435, 25.287], [-3.483, 3.391, 25.286], [-0.601, 2.671, 25.287], [1.561, 4.833, 25.287], [-9.465, 9.374, 27.589], [-6.583, 8.654, 27.583], [-7.303, 11.536, 27.589], [-8.745, 6.492, 27.584], [-5.861, 5.771, 27.581], [-2.977, 5.049, 27.581], [-0.093, 4.327, 27.583], [-3.698, 7.933, 27.581], [-0.814, 7.211, 27.58], [-2.255, 2.165, 27.584], [0.625, 1.446, 27.587], [2.787, 3.608, 27.587], [-11.142, 8.889, 28.75], [-8.26, 8.169, 28.746], [-8.98, 11.051, 28.75], [-6.098, 10.331, 28.747], [-7.537, 5.286, 28.741], [-4.653, 4.565, 28.74], [-1.77, 3.843, 28.741], [-5.376, 7.448, 28.741], [-2.492, 6.727, 28.74], [0.392, 6.005, 28.741], [-1.051, 0.961, 28.747], [1.111, 3.122, 28.747], [-10.656, 10.566, 29.911], [-7.774, 9.845, 29.909], [-8.495, 12.729, 29.912], [-9.936, 7.683, 29.909], [-7.053, 6.964, 29.903], [-4.169, 6.243, 29.9], [-1.285, 5.521, 29.898], [-4.891, 9.126, 29.903], [-2.006, 8.405, 29.901], [-3.446, 3.359, 29.9], [-0.566, 2.64, 29.907], [1.596, 4.8, 29.907], [-9.435, 9.339, 32.216], [-6.552, 8.623, 32.197], [-7.269, 11.503, 32.215], [-8.714, 6.464, 32.196], [-5.828, 5.751, 32.18], [-2.937, 5.02, 32.184], [-0.054, 4.295, 32.2], [-3.666, 7.914, 32.179], [-0.773, 7.174, 32.183], [-2.213, 2.123, 32.199], [0.659, 1.417, 32.21], [2.822, 3.567, 32.211]]}}, {"contact_face": "(0001)", "contact_strains_percent": [3.8, -4.5], "area_angstrom2": 112.2, "formula": "C42Al28Te49Ti84Zn42", "electron_barrier_eV": 0.64, "hole_barrier_eV": 1.32, "interface_energy_J_per_m2": 0.01, "rough_electron_barriers_at_the_semiconductors_upper_and_lower_faces_from_the_field_in_its_middle_eV": [1.02, 0.27], "k_mesh": [4, 2, 1], "largest_force_eV_per_angstrom": 0.022, "relaxation_settled": true, "thickest_mixed_layer_angstrom": 0.0, "contact_atoms": 154, "contact_atoms_over_3.6_angstrom_from_the_semiconductors": 118, "structure_from_the_learned_potential": {"lattice_angstrom": [[4.324, 4.324, 0.0], [-12.971, 12.971, 0.0], [6.805, -3.464, 41.962]], "species": ["Ti", "Ti", "Ti", "Ti", "Ti", "Ti", "Ti", "Ti", "Ti", "Ti", "Ti", "Ti", "Ti", "Ti", "C", "C", "C", "C", "C", "C", "C", "C", "C", "C", "C", "C", "C", "C", "Ti", "Ti", "Ti", "Ti", "Ti", "Ti", "Ti", "Ti", "Ti", "Ti", "Ti", "Ti", "Ti", "Ti", "Te", "Te", "Te", "Te", "Te", "Te", "Te", "Zn", "Zn", "Zn", "Zn", "Zn", "Zn", "Te", "Te", "Te", "Te", "Te", "Te", "Zn", "Zn", "Zn", "Zn", "Zn", "Zn", "Te", "Te", "Te", "Te", "Te", "Te", "Zn", "Zn", "Zn", "Zn", "Zn", "Zn", "Te", "Te", "Te", "Te", "Te", "Te", "Zn", "Zn", "Zn", "Zn", "Zn", "Zn", "Te", "Te", "Te", "Te", "Te", "Te", "Zn", "Zn", "Zn", "Zn", "Zn", "Zn", "Te", "Te", "Te", "Te", "Te", "Te", "Zn", "Zn", "Zn", "Zn", "Zn", "Zn", "Te", "Te", "Te", "Te", "Te", "Te", "Zn", "Zn", "Zn", "Zn", "Te", "Te", "Te", "Te", "Zn", "Zn", "Te", "Te", "Ti", "Ti", "Ti", "Ti", "Ti", "Ti", "Ti", "Ti", "Ti", "Ti", "Ti", "Ti", "Ti", "Ti", "C", "C", "C", "C", "C", "C", "C", "C", "C", "C", "C", "C", "C", "C", "Ti", "Ti", "Ti", "Ti", "Ti", "Ti", "Ti", "Ti", "Ti", "Ti", "Ti", "Ti", "Ti", "Ti", "Al", "Al", "Al", "Al", "Al", "Al", "Al", "Al", "Al", "Al", "Al", "Al", "Al", "Al", "Ti", "Ti", "Ti", "Ti", "Ti", "Ti", "Ti", "Ti", "Ti", "Ti", "Ti", "Ti", "Ti", "Ti", "C", "C", "C", "C", "C", "C", "C", "C", "C", "C", "C", "C", "C", "C", "Ti", "Ti", "Ti", "Ti", "Ti", "Ti", "Ti", "Ti", "Ti", "Ti", "Ti", "Ti", "Ti", "Ti", "Al", "Al", "Al", "Al", "Al", "Al", "Al", "Al", "Al", "Al", "Al", "Al", "Al", "Al"], "cartesian_positions_angstrom": [[-8.185, 8.262, -14.724], [-6.011, 10.436, -14.723], [-5.396, 7.342, -14.721], [-3.232, 9.494, -14.719], [-8.805, 11.364, -14.712], [-0.448, 8.575, -14.7], [-2.62, 6.402, -14.7], [-6.625, 13.519, -14.699], [-11.604, 12.27, -14.663], [-9.421, 14.458, -14.663], [-1.988, 3.316, -14.651], [0.18, 5.49, -14.637], [0.771, 2.405, -14.622], [2.945, 4.575, -14.611], [-7.676, 10.015, -13.62], [-2.118, 8.151, -13.587], [-2.74, 11.234, -13.573], [-4.889, 9.089, -13.554], [-8.281, 13.098, -13.546], [-4.291, 6.012, -13.542], [-11.085, 13.998, -13.52], [-5.5, 12.167, -13.531], [-10.448, 10.925, -13.515], [-1.5, 5.07, -13.503], [0.66, 7.248, -13.492], [1.297, 4.152, -13.465], [-8.921, 16.179, -13.442], [-0.872, 2.0, -13.418], [-6.564, 8.654, -12.472], [-9.939, 12.664, -12.456], [-4.387, 10.813, -12.451], [-3.18, 4.662, -12.433], [-1.036, 6.838, -12.422], [-9.291, 9.58, -12.414], [-3.781, 7.746, -12.413], [-7.167, 11.748, -12.414], [-1.624, 9.896, -12.408], [-7.762, 14.794, -12.405], [-0.363, 3.769, -12.351], [2.38, 2.738, -12.328], [0.244, 0.604, -12.334], [1.79, 5.939, -12.31], [-5.574, 7.281, -10.281], [-7.461, 10.047, -10.274], [-6.782, 13.529, -10.098], [-1.87, 8.099, -10.081], [2.222, 4.329, -10.039], [-2.065, 3.825, -10.047], [-10.929, 13.451, -10.03], [0.053, 4.27, -8.448], [-4.01, 8.496, -8.454], [-4.647, 13.118, -8.435], [-4.171, 4.224, -8.368], [-8.82, 13.071, -8.376], [4.307, 4.386, -8.38], [-8.704, 10.906, -6.869], [-8.654, 15.211, -6.883], [-4.271, 6.396, -6.872], [-4.325, 10.807, -7.127], [0.004, 2.183, -6.87], [0.011, 6.394, -6.898], [-2.162, 10.809, -5.35], [-6.486, 10.809, -5.35], [2.162, 6.486, -5.35], [-2.162, 6.486, -5.35], [-6.486, 15.133, -5.35], [2.162, 2.162, -5.35], [-6.486, 8.647, -3.822], [-6.486, 12.971, -3.822], [-2.162, 4.324, -3.822], [-2.162, 8.647, -3.822], [-10.809, 12.971, -3.822], [2.162, 4.324, -3.822], [0.0, 8.647, -2.293], [-4.324, 8.647, -2.293], [4.324, 4.324, -2.293], [0.0, 4.324, -2.293], [-4.324, 12.971, -2.293], [-8.647, 12.971, -2.293], [-4.324, 6.486, -0.764], [-4.324, 10.809, -0.764], [0.0, 2.162, -0.764], [0.0, 6.486, -0.764], [-8.647, 10.809, -0.764], [-8.647, 15.133, -0.764], [2.162, 6.486, 0.764], [-2.162, 6.486, 0.764], [-6.486, 15.133, 0.764], [2.162, 2.162, 0.764], [-2.162, 10.809, 0.764], [-6.486, 10.809, 0.764], [-2.162, 4.324, 2.293], [-2.162, 8.647, 2.293], [-10.809, 12.971, 2.293], [2.162, 4.324, 2.293], [-6.486, 8.647, 2.293], [-6.486, 12.971, 2.293], [4.324, 4.324, 3.822], [0.0, 4.324, 3.822], [-4.324, 12.971, 3.822], [-8.647, 12.971, 3.822], [0.0, 8.647, 3.822], [-4.324, 8.647, 3.822], [0.0, 2.162, 5.35], [0.0, 6.486, 5.35], [-8.647, 10.809, 5.35], [-8.647, 15.133, 5.35], [-4.324, 6.486, 5.35], [-4.324, 10.809, 5.35], [-6.482, 15.274, 6.835], [2.186, 2.132, 6.935], [-2.165, 10.656, 6.851], [-6.485, 10.808, 6.766], [2.162, 6.483, 6.927], [-2.186, 6.512, 6.944], [-6.526, 8.636, 8.224], [-6.438, 12.984, 8.221], [-10.997, 12.973, 8.464], [-1.985, 8.63, 8.492], [2.4, 4.362, 8.558], [-2.367, 4.274, 8.577], [0.023, 4.327, 9.478], [-8.685, 12.925, 9.483], [-4.298, 8.698, 9.53], [-8.644, 8.654, 9.711], [-4.385, 10.799, 11.264], [-8.623, 10.855, 11.269], [0.719, 2.231, 11.327], [-0.596, 6.358, 11.345], [3.008, 4.442, 11.323], [-2.933, 4.202, 11.342], [-8.121, 14.756, 11.351], [-4.922, 6.845, 11.366], [-2.573, 10.96, 13.501], [-10.375, 10.665, 13.496], [-10.946, 13.839, 13.523], [-4.726, 8.793, 13.515], [-8.156, 12.848, 13.511], [-1.951, 7.818, 13.548], [1.401, 3.902, 13.565], [-0.785, 1.713, 13.581], [-7.528, 9.776, 13.562], [-1.385, 4.809, 13.609], [0.825, 7.006, 13.622], [-5.356, 11.891, 13.585], [-4.093, 5.685, 13.619], [-8.792, 15.986, 13.61], [-9.824, 12.422, 14.6], [-6.4, 8.382, 14.624], [-1.473, 9.608, 14.653], [-9.199, 9.341, 14.636], [2.521, 2.552, 14.678], [-7.036, 11.49, 14.658], [0.383, 0.412, 14.686], [-3.625, 7.46, 14.691], [-0.252, 3.465, 14.715], [-4.245, 10.563, 14.695], [1.901, 5.62, 14.736], [-7.668, 14.592, 14.714], [-0.855, 6.552, 14.766], [-3.006, 4.382, 14.802], [-3.134, 9.214, 15.821], [-8.707, 11.079, 15.807], [-11.457, 12.018, 15.82], [-3.737, 12.314, 15.815], [-9.324, 14.154, 15.824], [-6.532, 13.236, 15.816], [-5.304, 7.05, 15.833], [-5.914, 10.129, 15.824], [0.879, 2.124, 15.86], [3.045, 4.283, 15.871], [0.26, 5.195, 15.892], [-0.369, 8.298, 15.889], [-1.891, 3.028, 15.904], [-2.522, 6.137, 15.899], [0.753, 6.932, 18.154], [-1.402, 4.773, 18.156], [-4.199, 5.715, 18.143], [-2.642, 10.954, 18.115], [-2.034, 7.884, 18.143], [-4.805, 8.788, 18.115], [-7.584, 9.721, 18.109], [-10.353, 10.648, 18.11], [-5.415, 11.879, 18.11], [-8.197, 12.799, 18.108], [-10.97, 13.726, 18.124], [-0.774, 1.673, 18.146], [-8.804, 15.885, 18.124], [1.383, 3.838, 18.142], [-0.362, 8.291, 20.418], [-2.523, 6.13, 20.417], [-5.305, 7.057, 20.415], [-3.756, 12.303, 20.41], [-3.143, 9.219, 20.416], [-5.918, 10.141, 20.409], [-8.693, 11.064, 20.409], [-11.47, 11.987, 20.412], [-6.531, 13.225, 20.408], [-9.308, 14.148, 20.411], [0.883, 2.104, 20.416], [-1.901, 3.034, 20.417], [3.045, 4.265, 20.414], [0.261, 5.196, 20.419], [-3.026, 4.384, 21.562], [-0.865, 6.546, 21.564], [-3.647, 7.476, 21.564], [-6.425, 8.401, 21.563], [-1.486, 9.638, 21.565], [-4.263, 10.563, 21.564], [-7.036, 11.484, 21.561], [-9.812, 12.406, 21.561], [-9.199, 9.322, 21.561], [-7.65, 14.567, 21.56], [-10.429, 15.492, 21.562], [-0.242, 3.451, 21.562], [-12.592, 13.33, 21.562], [1.921, 5.613, 21.562], [0.795, 6.963, 22.712], [-1.367, 4.8, 22.712], [-4.15, 5.732, 22.714], [-2.607, 10.984, 22.72], [-1.989, 7.894, 22.717], [-4.77, 8.821, 22.719], [-7.544, 9.744, 22.719], [-10.317, 10.663, 22.717], [-5.381, 11.906, 22.72], [-8.155, 12.825, 22.717], [-10.933, 13.749, 22.715], [-0.744, 1.706, 22.712], [-8.771, 15.91, 22.715], [1.418, 3.869, 22.712], [-0.324, 8.336, 24.988], [-2.494, 6.164, 24.985], [-5.273, 7.093, 25.006], [-3.725, 12.355, 25.029], [-3.12, 9.264, 25.003], [-5.894, 10.183, 25.026], [-8.654, 11.093, 25.027], [-11.426, 12.009, 25.003], [-6.493, 13.259, 25.024], [-9.265, 14.17, 25.001], [0.922, 2.139, 24.986], [-1.862, 3.068, 24.977], [3.082, 4.297, 24.986], [0.298, 5.233, 24.978]]}, "structure_relaxed_in_r2scan": {"lattice_angstrom": [[4.324, 4.324, 0.0], [-12.971, 12.971, 0.0], [6.789, -3.451, 41.914]], "species": ["Ti", "Ti", "Ti", "Ti", "Ti", "Ti", "Ti", "Ti", "Ti", "Ti", "Ti", "Ti", "Ti", "Ti", "C", "C", "C", "C", "C", "C", "C", "C", "C", "C", "C", "C", "C", "C", "Ti", "Ti", "Ti", "Ti", "Ti", "Ti", "Ti", "Ti", "Ti", "Ti", "Ti", "Ti", "Ti", "Ti", "Te", "Te", "Te", "Te", "Te", "Te", "Te", "Zn", "Zn", "Zn", "Zn", "Zn", "Zn", "Te", "Te", "Te", "Te", "Te", "Te", "Zn", "Zn", "Zn", "Zn", "Zn", "Zn", "Te", "Te", "Te", "Te", "Te", "Te", "Zn", "Zn", "Zn", "Zn", "Zn", "Zn", "Te", "Te", "Te", "Te", "Te", "Te", "Zn", "Zn", "Zn", "Zn", "Zn", "Zn", "Te", "Te", "Te", "Te", "Te", "Te", "Zn", "Zn", "Zn", "Zn", "Zn", "Zn", "Te", "Te", "Te", "Te", "Te", "Te", "Zn", "Zn", "Zn", "Zn", "Zn", "Zn", "Te", "Te", "Te", "Te", "Te", "Te", "Zn", "Zn", "Zn", "Zn", "Te", "Te", "Te", "Te", "Zn", "Zn", "Te", "Te", "Ti", "Ti", "Ti", "Ti", "Ti", "Ti", "Ti", "Ti", "Ti", "Ti", "Ti", "Ti", "Ti", "Ti", "C", "C", "C", "C", "C", "C", "C", "C", "C", "C", "C", "C", "C", "C", "Ti", "Ti", "Ti", "Ti", "Ti", "Ti", "Ti", "Ti", "Ti", "Ti", "Ti", "Ti", "Ti", "Ti", "Al", "Al", "Al", "Al", "Al", "Al", "Al", "Al", "Al", "Al", "Al", "Al", "Al", "Al", "Ti", "Ti", "Ti", "Ti", "Ti", "Ti", "Ti", "Ti", "Ti", "Ti", "Ti", "Ti", "Ti", "Ti", "C", "C", "C", "C", "C", "C", "C", "C", "C", "C", "C", "C", "C", "C", "Ti", "Ti", "Ti", "Ti", "Ti", "Ti", "Ti", "Ti", "Ti", "Ti", "Ti", "Ti", "Ti", "Ti", "Al", "Al", "Al", "Al", "Al", "Al", "Al", "Al", "Al", "Al", "Al", "Al", "Al", "Al"], "cartesian_positions_angstrom": [[-8.185, 8.252, -14.707], [-6.014, 10.424, -14.699], [-5.391, 7.33, -14.685], [-3.228, 9.48, -14.694], [-8.802, 11.351, -14.67], [-0.444, 8.573, -14.67], [-2.609, 6.396, -14.665], [-6.624, 13.505, -14.654], [-11.601, 12.265, -14.637], [-9.419, 14.448, -14.635], [-1.973, 3.315, -14.607], [0.188, 5.483, -14.614], [0.778, 2.397, -14.584], [2.944, 4.564, -14.572], [-7.672, 10.003, -13.576], [-2.1, 8.146, -13.536], [-2.743, 11.226, -13.554], [-4.881, 9.083, -13.532], [-8.279, 13.095, -13.506], [-4.281, 6.01, -13.499], [-11.08, 13.99, -13.474], [-5.488, 12.148, -13.504], [-10.449, 10.921, -13.475], [-1.485, 5.064, -13.459], [0.671, 7.256, -13.462], [1.304, 4.149, -13.418], [-8.914, 16.181, -13.406], [-0.865, 1.999, -13.374], [-6.556, 8.639, -12.45], [-9.925, 12.664, -12.414], [-4.373, 10.802, -12.42], [-3.168, 4.672, -12.39], [-1.002, 6.828, -12.394], [-9.296, 9.566, -12.388], [-3.766, 7.756, -12.377], [-7.151, 11.747, -12.392], [-1.632, 9.908, -12.39], [-7.773, 14.813, -12.372], [-0.336, 3.783, -12.293], [2.395, 2.724, -12.303], [0.242, 0.606, -12.3], [1.786, 5.958, -12.278], [-5.561, 7.316, -10.268], [-7.496, 10.012, -10.284], [-6.818, 13.513, -10.098], [-1.826, 8.119, -10.102], [2.213, 4.322, -10.059], [-2.102, 3.754, -10.028], [-10.933, 13.507, -10.022], [0.036, 4.296, -8.51], [-3.963, 8.503, -8.478], [-4.695, 13.114, -8.438], [-4.162, 4.245, -8.372], [-8.844, 13.06, -8.402], [4.286, 4.388, -8.415], [-8.706, 10.898, -6.855], [-8.657, 15.2, -6.878], [-4.27, 6.414, -6.853], [-4.328, 10.808, -7.107], [0.003, 2.195, -6.87], [0.007, 6.405, -6.888], [-2.162, 10.809, -5.35], [-6.486, 10.809, -5.35], [2.162, 6.486, -5.35], [-2.162, 6.486, -5.35], [-6.486, 15.133, -5.35], [2.162, 2.162, -5.35], [-6.486, 8.647, -3.822], [-6.486, 12.971, -3.822], [-2.162, 4.324, -3.822], [-2.162, 8.647, -3.822], [-10.809, 12.971, -3.822], [2.162, 4.324, -3.822], [0.0, 8.647, -2.293], [-4.324, 8.647, -2.293], [4.324, 4.324, -2.293], [0.0, 4.324, -2.293], [-4.324, 12.971, -2.293], [-8.647, 12.971, -2.293], [-4.324, 6.486, -0.764], [-4.324, 10.809, -0.764], [0.0, 2.162, -0.764], [0.0, 6.486, -0.764], [-8.647, 10.809, -0.764], [-8.647, 15.133, -0.764], [2.162, 6.486, 0.764], [-2.162, 6.486, 0.764], [-6.486, 15.133, 0.764], [2.162, 2.162, 0.764], [-2.162, 10.809, 0.764], [-6.486, 10.809, 0.764], [-2.162, 4.324, 2.293], [-2.162, 8.647, 2.293], [-10.809, 12.971, 2.293], [2.162, 4.324, 2.293], [-6.486, 8.647, 2.293], [-6.486, 12.971, 2.293], [4.324, 4.324, 3.822], [0.0, 4.324, 3.822], [-4.324, 12.971, 3.822], [-8.647, 12.971, 3.822], [0.0, 8.647, 3.822], [-4.324, 8.647, 3.822], [0.0, 2.162, 5.35], [0.0, 6.486, 5.35], [-8.647, 10.809, 5.35], [-8.647, 15.133, 5.35], [-4.324, 6.486, 5.35], [-4.324, 10.809, 5.35], [-6.477, 15.254, 6.848], [2.188, 2.104, 6.94], [-2.167, 10.636, 6.872], [-6.486, 10.796, 6.796], [2.161, 6.464, 6.937], [-2.179, 6.492, 6.968], [-6.558, 8.617, 8.248], [-6.413, 12.973, 8.248], [-10.971, 12.952, 8.451], [-1.986, 8.606, 8.502], [2.409, 4.331, 8.526], [-2.349, 4.233, 8.581], [0.047, 4.192, 9.484], [-8.662, 12.908, 9.515], [-4.315, 8.693, 9.528], [-8.649, 8.645, 9.834], [-4.365, 10.741, 11.303], [-8.615, 10.873, 11.296], [0.798, 2.164, 11.321], [-0.456, 6.134, 11.415], [2.98, 4.461, 11.32], [-2.789, 4.046, 11.41], [-8.133, 14.74, 11.388], [-4.872, 6.893, 11.412], [-2.58, 10.974, 13.526], [-10.381, 10.683, 13.514], [-10.942, 13.833, 13.521], [-4.736, 8.804, 13.533], [-8.172, 12.86, 13.524], [-1.986, 7.841, 13.545], [1.369, 3.938, 13.538], [-0.79, 1.753, 13.564], [-7.531, 9.768, 13.561], [-1.423, 4.822, 13.656], [0.791, 7.033, 13.663], [-5.375, 11.912, 13.572], [-4.102, 5.66, 13.625], [-8.807, 16.007, 13.597], [-9.836, 12.435, 14.61], [-6.41, 8.4, 14.637], [-1.489, 9.622, 14.655], [-9.206, 9.355, 14.633], [2.504, 2.576, 14.658], [-7.046, 11.502, 14.651], [0.373, 0.437, 14.667], [-3.639, 7.471, 14.7], [-0.262, 3.488, 14.701], [-4.261, 10.589, 14.687], [1.888, 5.651, 14.71], [-7.685, 14.613, 14.706], [-0.882, 6.577, 14.77], [-3.028, 4.395, 14.838], [-3.146, 9.238, 15.835], [-8.715, 11.099, 15.803], [-11.473, 12.037, 15.829], [-3.749, 12.333, 15.828], [-9.335, 14.179, 15.822], [-6.543, 13.258, 15.816], [-5.313, 7.07, 15.836], [-5.919, 10.153, 15.828], [0.872, 2.149, 15.842], [3.031, 4.305, 15.846], [0.253, 5.223, 15.89], [-0.393, 8.318, 15.911], [-1.892, 3.049, 15.907], [-2.537, 6.165, 15.918], [0.706, 6.922, 18.153], [-1.45, 4.764, 18.158], [-4.245, 5.705, 18.152], [-2.691, 10.943, 18.118], [-2.084, 7.871, 18.151], [-4.854, 8.778, 18.116], [-7.63, 9.71, 18.108], [-10.398, 10.635, 18.105], [-5.458, 11.866, 18.109], [-8.244, 12.791, 18.102], [-11.02, 13.722, 18.117], [-0.819, 1.653, 18.137], [-8.854, 15.876, 18.115], [1.336, 3.83, 18.131], [-0.371, 8.306, 20.414], [-2.534, 6.145, 20.414], [-5.313, 7.074, 20.414], [-3.767, 12.322, 20.407], [-3.152, 9.235, 20.414], [-5.927, 10.159, 20.407], [-8.703, 11.081, 20.404], [-11.481, 12.006, 20.4], [-6.541, 13.244, 20.402], [-9.319, 14.168, 20.402], [0.872, 2.121, 20.407], [-1.911, 3.05, 20.41], [3.033, 4.282, 20.407], [0.251, 5.213, 20.412], [-3.037, 4.397, 21.56], [-0.876, 6.559, 21.561], [-3.658, 7.49, 21.564], [-6.437, 8.416, 21.562], [-1.496, 9.651, 21.563], [-4.274, 10.577, 21.562], [-7.048, 11.5, 21.558], [-9.825, 12.421, 21.554], [-9.211, 9.338, 21.558], [-7.663, 14.583, 21.554], [-10.442, 15.508, 21.556], [-0.254, 3.465, 21.557], [-12.604, 13.345, 21.556], [1.908, 5.627, 21.558], [0.782, 6.973, 22.708], [-1.38, 4.81, 22.708], [-4.163, 5.742, 22.711], [-2.62, 10.994, 22.715], [-2.002, 7.905, 22.714], [-4.782, 8.832, 22.716], [-7.557, 9.757, 22.714], [-10.334, 10.677, 22.71], [-5.394, 11.918, 22.714], [-8.17, 12.838, 22.708], [-10.948, 13.761, 22.706], [-0.759, 1.718, 22.706], [-8.785, 15.923, 22.706], [1.402, 3.881, 22.705], [-0.3, 8.363, 24.979], [-2.463, 6.201, 24.976], [-5.246, 7.12, 24.996], [-3.695, 12.394, 25.021], [-3.102, 9.295, 24.994], [-5.867, 10.223, 25.018], [-8.633, 11.129, 25.017], [-11.404, 12.044, 24.991], [-6.469, 13.296, 25.015], [-9.235, 14.203, 24.989], [0.95, 2.168, 24.973], [-1.838, 3.093, 24.961], [3.111, 4.321, 24.976], [0.323, 5.262, 24.966]]}}], "notes_on_the_results": {"notes": ["in cells 1 and 2 the two interfaces together are rich in the semiconductor's anions, as the search could choose among a face's endings and add atoms; a real contact with fewer to draw on could have another barrier", "a negative interface energy may mean that the two crystals gain by reacting, or may come from where a free chemical potential was put in its range. The barrier is that of the arrangements found, and another search could give a different one", "the search could add or remove atoms at the chemical potentials given, as if from a reservoir, and the interface energy includes what that gained; had the two crystals been their only source, with pure elements left over, the same cells would give 1.39 J/m², or less if those elements reacted in turn", "the calculated gap is 0.2 to 0.4 eV narrower than the measured one"]}, "run_times": ["structure search with the learned potential PET-MAD, 3 runs (245 to 318 atoms): 1,338 to 2,075 s each on 16 vCPUs (AMD EPYC).", "r²SCAN relaxation in our DFT code, 2 runs (245 to 266 atoms): 560 to 909 s each on 60 vCPUs (AMD EPYC, Intel Xeon).", "r²SCAN single point in our DFT code (266 atoms): 1,603 s on 60 vCPUs (Intel Xeon).", "r²SCAN single point in our DFT code (245 atoms): 486 s on 60 vCPUs (AMD EPYC)."]}